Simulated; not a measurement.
{"formula": "In2Nb3F9", "space_group": "C2/m", "property": "Bader charges", "method": {"name": "r²SCAN, with Bader's analysis of the density", "program": "our DFT code", "known_error": "In our tests on over 100 crystals, our DFT code's and VASP's mean charges of an element differed by 0.01 e in the median, and by about 0.3 e at most, in perchlorates, where our DFT code's match a calculation with all the electrons."}, "notes": ["Sites are numbered by element in the order of the structure's list, and are given only where an element's atoms differ by 0.05 e or more.", "A Bader charge is not an oxidation state: in a salt it's usually smaller, and in an alloy it also counts how the atoms share the space.", "Our own script averages the atoms' charges, and gives any maximum of the density on a bond between two like atoms of a non-metal or metalloid to those atoms.", "The remaining notes are on the crystal's structure and ground state.", "The gap of a halide in r²SCAN is typically 25 to 35% too narrow, by our tests."], "caution": "The crystal's structure or ground state is in some doubt; see the notes after the results.", "values": {"mean_charges_e": {"In": 0.91, "Nb": 1.67, "F": -0.76}, "charges_of_unlike_sites_e": {"Nb1": 1.74, "Nb2": 1.64, "F1": -0.74, "F2": -0.8, "F3": -0.76, "F4": -0.73, "F5": -0.73, "F6": -0.8}, "mean_basin_volumes_Å3": {"In": 31.1, "Nb": 12.4, "F": 15.7}}, "structure": {"cell": {"a": 10.106, "b": 13.072, "c": 7.924, "beta": 110.01}, "sites": [["In", "8j", 0.1104, 0.1439, 0.3646], ["Nb", "4i", 0.3906, 0, 0.1615], ["Nb", "8j", 0.1221, 0.3956, 0.1452], ["F", "4g", 0, 0.2743, 0], ["F", "4i", 0.2661, 0, 0.3287], ["F", "4i", 0.2342, 0, 0.6859], ["F", "8j", -0.0118, 0.3856, 0.6751], ["F", "8j", 0.2514, 0.1127, 1.015], ["F", "8j", 0.2494, 0.2845, 0.3301]], "relaxed_in": "r²SCAN", "starting_structure": "a calculated one from the Alexandria database"}, "ground_state": {"method": "r²SCAN", "program": "our DFT code", "energy_above_hull_meV_per_atom": 53, "magnetic_order": "none"}, "notes_on_the_results": {"notes": ["The basins leave out 2% of the cell, where the density is under 0.001 electrons per bohr³.", "The remaining notes are on the crystal's structure and ground state.", "The crystal's relaxation moved far from the starting structure."]}, "run_times": {"this_property": ["Our DFT code, r²SCAN single point with Bader charges (28 atoms, 80 k-points): 24 s on 16 vCPUs (AMD EPYC)."]}}